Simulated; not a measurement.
{"formula": "SrCa4Ag", "space_group": "P2_1/m", "property": "electric field gradients and quadrupole couplings", "method": {"name": "r²SCAN", "program": "dft", "known_error": "In our tests on 74 crystals, 83 quadrupole couplings of various elements lay typically 10% from the measured ones, and within 25% four times in five, though small ones can be far off."}, "notes": ["The gradients are for atoms at rest. Vzz is the tensor's principal value of largest size. A coupling is the size of eQVzz/h, for the isotope's tabulated quadrupole moment Q (Stone, IAEA, INDC(NDS)-0833, 2021). A site's number counts its element's sites in the structure's order."], "caution": "Some of these results are doubtful; see the notes after them.", "structure": {"cell": {"a": 6.27, "b": 7.643, "c": 10.377, "beta": 100.01}, "sites": [["Sr", "2e", 0.2295, 0.25, 0.4443], ["Ca", "2e", 0.1335, 0.25, 0.0561], ["Ca", "2e", 0.8059, 0.25, 0.7009], ["Ca", "4f", 0.3399, 0.51, 0.7916], ["Ag", "2e", 0.6343, 0.25, 0.9657]], "relaxed_in": "r²SCAN", "starting_structure": "a calculated one from the Alexandria database"}, "values": {"sites": {"Sr": {"Vzz_1e21_V_per_m2": -0.85, "asymmetry": 0.03, "isotope": "87Sr", "quadrupole_coupling_size_MHz": 6.28, "highest_NQR_line_MHz": 1.05}, "Ca1": {"Vzz_1e21_V_per_m2": -1.71, "asymmetry": 0.31, "Vzz_axis": "towards a neighbouring Ag", "isotope": "43Ca", "quadrupole_coupling_size_MHz": 1.68, "highest_NQR_line_MHz": 0.357}, "Ca2": {"Vzz_1e21_V_per_m2": -0.62, "asymmetry": 0.01, "Vzz_axis": "towards a neighbouring Ag", "isotope": "43Ca", "quadrupole_coupling_size_MHz": 0.614, "highest_NQR_line_MHz": 0.132}, "Ca3": {"Vzz_1e21_V_per_m2": 1.25, "asymmetry": 0.78, "Vzz_axis": "at 89° to its shortest bond (to Ag)", "isotope": "43Ca", "quadrupole_coupling_size_MHz": 1.23, "highest_NQR_line_MHz": 0.247}, "Ag": {"Vzz_1e21_V_per_m2": 2.38, "asymmetry": 0.87}}}, "ground_state": {"method": "r²SCAN", "program": "dft", "energy_above_hull_meV_per_atom": 61, "magnetic_order": "none"}, "notes_on_the_results": {"notes": ["At Sr and Ag, a coarser mesh of k-points may change the gradient by up to a quarter, or by 0.04 × 10²¹ V/m² where it is small.", "Where the asymmetry is near 1, Vzz's sign and axis say little."]}, "run_times": {"this_property": ["r²SCAN single point with electric field gradients, 2 runs (12 atoms): 26 s (192 k-points) and 37 s (400 k-points) on 16 vCPUs (Intel Xeon)."]}}